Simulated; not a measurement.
{"formula": "Zn4FeSe5", "space_group": "Cm", "property": "orbital make-up of the electronic states", "method": {"name": "r²SCAN, with Löwdin's projections of the states", "program": "our DFT code", "known_error": "In our tests on 61 crystals, our DFT code and VASP agreed within 0.05 eV on a centre and 1 point on a share nine times in ten, but another choice of orbitals often changes a share by 10 to 60% of itself, and typically moves a centre by 0.1 eV, or by 0.3 for an early metal's d and 0.7 for a metal's p."}, "notes": ["Our DFT code projects the states on free atoms' orbitals, made orthogonal by Löwdin's method, and our own script averages over energy, so counts and shares are approximate.", "A shell's centre is the mean energy of the middle 80% of its filled states, over all its element's atoms, and its marks are the means around their 10% and 90% points. Its count includes its share of the bonds, so a formally empty shell has one too.", "In our tests against measurement (in arXiv:1505.05245 and arXiv:2007.11150), r²SCAN put the d states of Zn and Cd 1.6 to 3.2 eV too high.", "Energies are from the valence-band top, and states are counted down to −12 eV, or −17 for Zn 3d and Se 4p. A shell may have gaps between its marks, so its centre is a mean and needn't be a level. Weight in a distant band can pull a mark far out, and the centre too.", "The shares of the highest filled and the lowest empty state are means over any states that are degenerate with them. Those within 0.3 eV can differ, since a flatter band nearby can outweigh that state.", "The rest of the states lies in shells that aren't named, such as most elements' outer s, or in no orbital, as between the atoms. Most metals' empty p shells aren't projected on, so their neighbours' counts and shares take in part of that weight.", "These states are calculated without spin–orbit coupling, which would split Se 4p.", "The remaining notes are on the crystal's structure and ground state.", "r²SCAN can choose the wrong magnetic order, or give one to a crystal that really has none."], "caution": "The crystal's structure or ground state is in some doubt; see the notes after the results.", "values": {"filled_shells": {"Zn 3d": {"electrons_per_atom": 10.0, "centre_eV": -7.15, "lower_mark_eV": -7.4, "upper_mark_eV": -6.7}, "Fe 3d": {"electrons_per_atom": 6.4, "centre_eV": -3.03, "lower_mark_eV": -4.7, "upper_mark_eV": -0.3}, "Se 4p": {"electrons_per_atom": 5.1, "centre_eV": -3.27, "lower_mark_eV": -6.0, "upper_mark_eV": -1.5}}, "shares_within_0.3_eV_of_the_valence_band_top_percent": {"Fe 3d": 84, "Se 4p": 10, "the rest": 6}, "shares_within_0.3_eV_of_the_conduction_band_bottom_percent": {"Fe 3d": 87, "Se 4p": 5, "the rest": 8}, "shares_of_the_highest_filled_state_percent": {"Fe 3d": 82, "Se 4p": 13, "the rest": 5}, "shares_of_the_lowest_empty_state_percent": {"Fe 3d": 87, "Se 4p": 4, "the rest": 9}}, "structure": {"cell": {"a": 13.308, "b": 4.005, "c": 9.825, "beta": 119.6}, "sites": [["Zn", "2a", 0, 0, 0], ["Zn", "2a", 0.1999, 0, 0.7983], ["Zn", "2a", 0.3999, 0, 0.5999], ["Zn", "2a", 0.6009, 0, 0.3998], ["Fe", "2a", 0.7991, 0, 0.1976], ["Se", "2a", 0, 0, 0.2493], ["Se", "2a", 0.2002, 0, 0.0491], ["Se", "2a", 0.4001, 0, 0.8496], ["Se", "2a", 0.5996, 0, 0.649], ["Se", "2a", 0.8001, 0, 0.4489]], "relaxed_in": "r²SCAN", "starting_structure": "a guess, made by putting other elements into another crystal's structure, and relaxing or resizing it with learned potentials"}, "ground_state": {"method": "r²SCAN", "program": "our DFT code", "energy_above_hull_meV_per_atom": 33, "magnetic_order": "antiferromagnetic"}, "notes_on_the_results": {"notes": ["The remaining notes are on the crystal's structure and ground state.", "In its magnetic order, a distortion strains the crystal by up to 0.7% and shifts atoms by up to 0.02 Å, which is averaged out in the structure that is given.", "Without a U, the gap in r²SCAN of a compound with moments on an open d shell can be several times too narrow."]}, "run_times": {"this_property": ["Our DFT code, r²SCAN single point with density of states (20 atoms, 80 k-points, 504-point k-mesh for the density of states, spin-polarised): 7.3 min on 16 vCPUs (AMD EPYC)."]}}